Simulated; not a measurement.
{"formula": "Y8CTe4S3", "space_group": "R-3m", "property": "plasma frequency and Fermi velocity", "method": {"name": "r²SCAN", "program": "The DFT code and BoltzTraP2 26.3.1", "known_error": "In our tests on 28 metals, its plasma frequencies missed the measured ones by 13% in the median and were mostly too high, most of all in the magnets Fe and FeSn, at 1.7 and 2.6 times the measured."}, "notes": ["BoltzTraP2 interpolated the bands from 1156 irreducible k-points. The sums over the Fermi surface are at 300 K, without spin–orbit coupling. The plasma frequency is Drude's, unscreened. All electrons are taken to have one mean free path λ, which isn't calculated. Correlations that make electrons heavier are left out."], "structure": {"cell": {"a": 8.063, "c": 20.868}, "sites": [["Y", "6c", 0, 0, 0.2646], ["Y", "18h", 0.1533, 0.8467, 0.0657], ["C", "3a", 0, 0, 0], ["Te", "3b", 0, 0, 0.5], ["Te", "9d", 0.5, 0, 0.5], ["S", "9e", 0.5, 0, 0]], "relaxed_in": "r²SCAN", "starting_structure": "a calculated one from the Alexandria database"}, "values": {"plasma_frequency_eV": 2.24, "rms_fermi_velocity_1e5_m_per_s": 3.9, "resistivity_times_mean_free_path_1e-16_ohm_m2": 42.1, "lowest_plasma_frequency_eV": 1.51, "highest_plasma_frequency_eV": 2.53, "resistivity_times_mean_free_path_along_best_axis_1e-16_ohm_m2": 34.5, "resistivity_times_mean_free_path_along_worst_axis_1e-16_ohm_m2": 75.5}, "ground_state": {"method": "r²SCAN", "program": "dft", "energy_above_hull_meV_per_atom": 20, "magnetic_order": "none"}, "notes_on_the_results": {"notes": ["The plasma frequency is 2.53 eV in the ab plane and 1.51 along c, with a root mean square of 2.24. On their own k-mesh, these sums have 0.31 states per eV and atom at the Fermi level.", "The resistivity times λ is 34.5 × 10⁻¹⁶ Ω m² in the ab plane and 75.5 along c, with a harmonic mean of 42.1."]}, "run_times": {"this_property": ["r²SCAN single point with band energies, 9 runs (16 atoms, 5×5×5 k-mesh): from 8 s (bands at 65 k-points) to 1.7 min (bands at 1,156 k-points) on 16 vCPUs, summing to 5.2 min.", "BoltzTraP2, band interpolation and Boltzmann transport, 5 runs (16 atoms, 4 bands): from 2 s (32 irreducible k-points) to 7 s (1,156 irreducible k-points) on 4 vCPUs (Intel Xeon), summing to 16 s.", "Together these used 85 vCPU-minutes."]}}